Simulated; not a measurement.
{"material": "amorphous Al₀.₉Nb₀.₁O₁.₆ on monolayer MoS₂", "family": "amorphous insulators on monolayer channels", "design": {"channel": "MoS2", "host": "Al", "guest": "Nb", "share": 0.1, "nitrogen": 0}, "what": "one periodic stack of amorphous Al₀.₉Nb₀.₁O₁.₆ and monolayer MoS₂, with two interfaces", "formula": "Al45Mo12Nb5H8O84S24", "method": "A stack is periodic, with one perfect trigonal prismatic sheet of 12 formula units between the two faces of a film of the insulator. The film was melted and quenched alone by the learned potential PET-MAD, with every mass set to 25 u, and four hydrogens on each face, which extra anions balance (two H₂O in an oxide). Restraints kept it within 21 Å, the anions apart, and each hydrogen on an anion near its face. That potential, with D3's dispersion, laid the sheet on the film and set the stack's height. Then r²SCAN+rVV10 relaxed its atoms for up to about eight steps at Γ, and r²SCAN at one other k-point lined up the sheet and the film's middle by the potentials at their atoms. The insulator's edges are medians over 6 cells of the glass alone, which PET-MAD quenched and r²SCAN relaxed. They are from PBE0 with 1/ε∞ of exact exchange, in one snapshot of PET-MAD's zero-point and 300 K vibrations. The sheet is cut from the 2H crystal, as r²SCAN+rVV10 relaxes that. Its edges are the free sheet's in HSE06, each moved as spin–orbit coupling moves r²SCAN's. The code is our DFT code, but for the crystal, the spin–orbit shifts and the glass's ε∞, which are VASP's.", "check_against_measurements": {"summary": "This method failed its check, against 20 barriers for holes by photoemission on MoS₂ and WS₂ of one or more layers. A change of insulator was 1.31 eV off (root mean square), where 0.5 was allowed and predicting no change gives 1.28. The values were 1.0 eV off, and the worst, one each of TiO₂ and ZnO, 2.5 eV. Three changes of channel on silica were 0.95 eV off, against 0.57. Six conduction edges by internal photoemission were from 0.4 eV too low to 1.4 eV too high. These figures are from before hydrogen was tethered to the anions in the melt. The channel's gap, which the barrier for electrons subtracts, is unchecked, as are the density, the permittivity and the bonds.", "properties": {}}, "caveats": ["The barriers rest on the dipoles of the film's faces, which the potential and the assumed amount of hydrogen set, and the standard errors leave that out. The potential feels no long-range field, and nothing keeps a film unpolarised. So a stack's barriers are for the film's middle, between faces whose own can differ by 2 eV. An insulator that is grown on a sheet may meet it quite differently, and its screening of the sheet's gap isn't included.", "A stack has a gap if r²SCAN gives it over 0.3 eV at its one k-point. The others are averaged in, and the mean is unsound if they are the majority.", "By our own rule, a cell is partly crystallised if its cations' strongest Bragg peak is over half a perfect crystal's. Glassy ones have 0.15 to 0.4 of it, and some lie between.", "The hybrid's gaps of these glasses can miss those of real films by about 2 eV either way. Silica's is 9.9 eV against a measured 8.9 (Afanas'ev and Stesmans, 2000).", "The quick quench leaves defects in some films, such as molecules of water, or silicon with under four anions."], "against_photoemission": "This very pair wasn't compared. In the check's Al₂O₃ on monolayer MoS₂, the insulator's conduction edge over the channel's valence edge is 0.31 eV above one group's measured value, and the barrier for holes is 0.61 eV below one group's measured value. In the check's Al₂O₃ on multilayer MoS₂, the barrier for holes is within 0.1 eV of the median of 2 series of measurements (whose values span 0.0 eV). This design may miss by another amount.", "this_stack": {"electron_barrier_ev": 2.227, "hole_barrier_ev": 2.608, "r2scan_gap_at_one_k_point_ev": 2.119}, "mean_of_all_stacks": {"electron_barrier_ev": 1.982, "hole_barrier_ev": 2.853, "percent_with_a_gap": 100.0}, "partly_crystallised": false, "strongest_bragg_peak_of_the_cations": 0.215, "closest_pair_across_without_hydrogen": {"atoms": "S–O", "angstrom": 2.88}, "hydrogens_on_no_anion": 0, "oxygens_with_two_or_more_hydrogens": 0, "quench_ps": 13.8, "structure_from_learned_potential": {"lattice_angstrom": [[11.0, 0.0, 0.0], [-5.5, 9.526, 0.0], [0.0, 0.0, 26.125]], "sites_fractional": [["Mo", 0.1745, 0.658, 0.0563], ["S", 0.841, 0.3252, 0.9961], ["S", 0.8414, 0.3261, 0.1151], ["Mo", 0.342, 0.9933, 0.0565], ["S", 0.0089, 0.6574, 0.9959], ["S", 0.0066, 0.6582, 0.1152], ["Mo", 0.1752, 0.1591, 0.0552], ["S", 0.8414, 0.8249, 0.9953], ["S", 0.8397, 0.8217, 0.1133], ["Mo", 0.3404, 0.491, 0.0557], ["S", 0.0085, 0.1597, 0.9958], ["S", 0.0088, 0.1599, 0.1144], ["Mo", 0.5089, 0.8258, 0.0567], ["S", 0.1747, 0.4928, 0.9962], ["S", 0.1744, 0.4911, 0.1155], ["Mo", 0.5073, 0.3244, 0.0553], ["S", 0.1764, 0.9921, 0.996], ["S", 0.1731, 0.992, 0.1149], ["Mo", 0.6732, 0.6563, 0.0545], ["S", 0.3413, 0.3257, 0.9959], ["S", 0.3411, 0.3249, 0.1149], ["Mo", 0.8419, 0.9921, 0.0554], ["S", 0.506, 0.6587, 0.9962], ["S", 0.5087, 0.6576, 0.1152], ["Mo", 0.6746, 0.1597, 0.0559], ["S", 0.3426, 0.8269, 0.9985], ["S", 0.3417, 0.8261, 0.1162], ["Mo", 0.8408, 0.4911, 0.0554], ["S", 0.5075, 0.1576, 0.9962], ["S", 0.5086, 0.1604, 0.1156], ["Mo", 0.0083, 0.8242, 0.0549], ["S", 0.6742, 0.4899, 0.9954], ["S", 0.6739, 0.4915, 0.1146], ["Mo", 0.008, 0.3261, 0.0555], ["S", 0.675, 0.993, 0.997], ["S", 0.6766, 0.9938, 0.1154], ["O", 0.5244, 0.6437, 0.3479], ["O", 0.9553, 0.3477, 0.4357], ["Nb", 0.208, 0.7273, 0.3609], ["O", 0.4442, 0.1586, 0.335], ["Al", 0.4752, 0.5739, 0.6957], ["Al", 0.334, 0.2309, 0.3276], ["Al", 0.6957, 0.8069, 0.7646], ["O", 0.0054, 0.7163, 0.7269], ["O", 0.8095, 0.6819, 0.565], ["Al", 0.368, 0.1273, 0.5032], ["Nb", 0.4161, 0.292, 0.6239], ["Al", 0.9772, 0.2683, 0.7004], ["O", 0.1224, 0.1313, 0.8372], ["O", 0.153, 0.4605, 0.5219], ["Al", 0.5318, 0.2333, 0.846], ["O", 0.3165, 0.7805, 0.5352], ["Al", 0.8798, 0.7688, 0.7061], ["Al", 0.9801, 0.7369, 0.7911], ["O", 0.0923, 0.2147, 0.7362], ["O", 0.1403, 0.8692, 0.8202], ["Al", 0.8772, 0.608, 0.2982], ["O", 0.677, 0.6964, 0.2717], ["O", 0.0419, 0.6436, 0.3263], ["Al", 0.3727, 0.8597, 0.4748], ["O", 0.9851, 0.5483, 0.5689], ["O", 0.2133, 0.7992, 0.431], ["Al", 0.0148, 0.3027, 0.4902], ["O", 0.7597, 0.0877, 0.4406], ["Al", 0.6536, 0.8392, 0.6499], ["Al", 0.1545, 0.7217, 0.5729], ["O", 0.8131, 0.6588, 0.3512], ["Al", 0.8619, 0.8618, 0.5553], ["O", 0.511, 0.8655, 0.893], ["O", 0.7568, 0.4524, 0.274], ["O", 0.217, 0.6121, 0.6091], ["O", 0.7778, 0.9257, 0.597], ["O", 0.3404, 0.1125, 0.5698], ["O", 0.8807, 0.2924, 0.815], ["Al", 0.5187, 0.8102, 0.8322], ["Al", 0.9995, 0.0865, 0.3333], ["O", 0.5867, 0.6542, 0.6392], ["O", 0.3549, 0.7676, 0.8003], ["Al", 0.668, 0.4482, 0.7174], ["O", 0.0165, 0.0584, 0.4007], ["O", 0.5692, 0.4034, 0.8387], ["O", 0.0395, 0.9215, 0.6866], ["O", 0.0688, 0.7784, 0.5239], ["O", 0.3183, 0.2683, 0.393], ["O", 0.2193, 0.7146, 0.7008], ["O", 0.5681, 0.5262, 0.7421], ["Al", 0.6882, 0.585, 0.615], ["O", 0.4851, 0.3856, 0.3019], ["O", 0.6187, 0.021, 0.3575], ["Al", 0.0556, 0.4358, 0.5817], ["O", 0.4454, 0.0371, 0.4787], ["Nb", 0.7203, 0.1507, 0.7873], ["O", 0.1995, 0.0349, 0.4678], ["O", 0.8669, 0.9174, 0.313], ["O", 0.5067, 0.8419, 0.6262], ["O", 0.2908, 0.3256, 0.5746], ["O", 0.3417, 0.8686, 0.3214], ["O", 0.9367, 0.7492, 0.2499], ["Nb", 0.3167, 0.4315, 0.5182], ["O", 0.3899, 0.4077, 0.6633], ["O", 0.7773, 0.8565, 0.7007], ["Nb", 0.8219, 0.2291, 0.3876], ["O", 0.2208, 0.7211, 0.8983], ["Al", 0.8041, 0.6, 0.4174], ["O", 0.5384, 0.7636, 0.7242], ["O", 0.9241, 0.1968, 0.3382], ["Al", 0.5099, 0.5046, 0.8092], ["O", 0.9401, 0.7901, 0.4314], ["O", 0.5276, 0.2811, 0.6893], ["O", 0.8641, 0.9606, 0.206], ["O", 0.4307, 0.606, 0.5467], ["O", 0.3113, 0.5571, 0.7085], ["O", 0.856, 0.5407, 0.4693], ["O", 0.7974, 0.1674, 0.7234], ["Al", 0.9371, 0.4533, 0.7796], ["O", 0.7228, 0.841, 0.3998], ["Al", 0.6341, 0.9366, 0.4109], ["Al", 0.9323, 0.0983, 0.5917], ["O", 0.8514, 0.9222, 0.4971], ["O", 0.1608, 0.8411, 0.6201], ["Al", 0.4235, 0.6371, 0.4012], ["O", 0.5481, 0.1615, 0.7806], ["Al", 0.1983, 0.741, 0.8354], ["Al", 0.3646, 0.7306, 0.7332], ["Al", 0.1573, 0.5406, 0.6805], ["Al", 0.2327, 0.0525, 0.8288], ["O", 0.2378, 0.1329, 0.653], ["Al", 0.1752, 0.16, 0.4336], ["Al", 0.9035, 0.6119, 0.528], ["O", 0.1628, 0.1456, 0.3067], ["O", 0.3267, 0.9723, 0.7132], ["O", 0.0338, 0.3879, 0.6457], ["Al", 0.8809, 0.914, 0.4345], ["Al", 0.6174, 0.3195, 0.3074], ["O", 0.468, 0.8026, 0.4338], ["Al", 0.8373, 0.8405, 0.2517], ["O", 0.59, 0.4129, 0.5929], ["Al", 0.4206, 0.1402, 0.7327], ["O", 0.8421, 0.7705, 0.7778], ["Al", 0.7189, 0.7526, 0.3411], ["O", 0.1441, 0.2603, 0.4764], ["O", 0.023, 0.6096, 0.8164], ["O", 0.7735, 0.5936, 0.6732], ["O", 0.3696, 0.1104, 0.8692], ["O", 0.7778, 0.425, 0.757], ["Al", 0.1641, 0.8402, 0.6916], ["Al", 0.4616, 0.3944, 0.4305], ["O", 0.6272, 0.4948, 0.4134], ["Al", 0.2147, 0.2649, 0.7861], ["Al", 0.0865, 0.0968, 0.6885], ["Al", 0.4964, 0.0374, 0.3212], ["Al", 0.1785, 0.0049, 0.6022], ["O", 0.7251, 0.3133, 0.3619], ["Al", 0.5055, 0.5525, 0.2866], ["O", 0.399, 0.5121, 0.4465], ["O", 0.9739, 0.139, 0.655], ["O", 0.6741, 0.9528, 0.7991], ["O", 0.4106, 0.3043, 0.4892], ["O", 0.0416, 0.436, 0.7342], ["O", 0.6472, 0.1711, 0.8679], ["O", 0.294, 0.1588, 0.7708], ["O", 0.5795, 0.693, 0.8185], ["Al", 0.1, 0.8505, 0.4629], ["Al", 0.3947, 0.7201, 0.5838], ["O", 0.5955, 0.1568, 0.2699], ["O", 0.9489, 0.243, 0.5544], ["O", 0.03, 0.0048, 0.5763], ["O", 0.3712, 0.5282, 0.2476], ["O", 0.3289, 0.4268, 0.8076], ["O", 0.2606, 0.5985, 0.3734], ["H", 0.6779, 0.1665, 0.2533], ["H", 0.03, 0.7926, 0.236], ["H", 0.3785, 0.5996, 0.2248], ["H", 0.9444, 0.053, 0.2052], ["H", 0.3176, 0.7681, 0.9092], ["H", 0.5768, 0.8727, 0.9186], ["H", 0.5913, 0.0832, 0.8861], ["H", 0.1021, 0.1556, 0.8701]]}, "structure_after_r2scan": {"lattice_angstrom": [[11.0, 0.0, 0.0], [-5.5, 9.526, 0.0], [0.0, 0.0, 26.125]], "sites_fractional": [["Mo", 0.1964, 0.6116, 0.0528], ["S", 0.8634, 0.2795, 0.9919], ["S", 0.8639, 0.2788, 0.1115], ["Mo", 0.3638, 0.9456, 0.0525], ["S", 0.0307, 0.6115, 0.9923], ["S", 0.0291, 0.6122, 0.1122], ["Mo", 0.1982, 0.1126, 0.0511], ["S", 0.8644, 0.7787, 0.9916], ["S", 0.8635, 0.7781, 0.111], ["Mo", 0.3637, 0.4455, 0.0518], ["S", 0.0311, 0.1127, 0.9914], ["S", 0.0324, 0.1138, 0.1104], ["Mo", 0.531, 0.7786, 0.0529], ["S", 0.1974, 0.4472, 0.992], ["S", 0.1968, 0.4443, 0.1118], ["Mo", 0.5303, 0.279, 0.0514], ["S", 0.1983, 0.945, 0.9918], ["S", 0.1966, 0.9461, 0.1116], ["Mo", 0.6971, 0.6117, 0.0514], ["S", 0.3644, 0.2798, 0.9914], ["S", 0.3638, 0.2787, 0.1112], ["Mo", 0.8646, 0.9456, 0.0516], ["S", 0.5301, 0.6129, 0.9921], ["S", 0.5309, 0.6109, 0.112], ["Mo", 0.697, 0.1127, 0.0517], ["S", 0.3642, 0.7775, 0.9948], ["S", 0.3638, 0.7788, 0.1128], ["Mo", 0.8634, 0.4456, 0.052], ["S", 0.5292, 0.1111, 0.9921], ["S", 0.5311, 0.1134, 0.1118], ["Mo", 0.0308, 0.7786, 0.0516], ["S", 0.6974, 0.4454, 0.9916], ["S", 0.6964, 0.4453, 0.1114], ["Mo", 0.0307, 0.2797, 0.0513], ["S", 0.6973, 0.9451, 0.9928], ["S", 0.6983, 0.9469, 0.1113], ["O", 0.5201, 0.6528, 0.3493], ["O", 0.9501, 0.3582, 0.4361], ["Nb", 0.2023, 0.7339, 0.3635], ["O", 0.4382, 0.1661, 0.3359], ["Al", 0.4693, 0.5874, 0.6967], ["Al", 0.331, 0.2417, 0.3291], ["Al", 0.6894, 0.824, 0.7652], ["O", 0.9973, 0.7278, 0.7294], ["O", 0.8041, 0.6924, 0.5674], ["Al", 0.3638, 0.1387, 0.505], ["Nb", 0.4087, 0.3035, 0.6258], ["Al", 0.97, 0.2817, 0.7007], ["O", 0.1164, 0.1496, 0.8391], ["O", 0.1459, 0.4708, 0.5225], ["Al", 0.5252, 0.2508, 0.8467], ["O", 0.3106, 0.7928, 0.5361], ["Al", 0.8718, 0.7801, 0.7081], ["Al", 0.9731, 0.7524, 0.7934], ["O", 0.0842, 0.2282, 0.7371], ["O", 0.1328, 0.8869, 0.8212], ["Al", 0.8727, 0.6117, 0.3007], ["O", 0.6713, 0.7052, 0.2728], ["O", 0.0331, 0.644, 0.3316], ["Al", 0.3695, 0.8722, 0.4758], ["O", 0.979, 0.56, 0.5706], ["O", 0.2107, 0.8114, 0.4328], ["Al", 0.008, 0.3124, 0.4907], ["O", 0.7578, 0.0973, 0.4423], ["Al", 0.647, 0.8509, 0.6505], ["Al", 0.1487, 0.7346, 0.5742], ["O", 0.8061, 0.6659, 0.3518], ["Al", 0.8554, 0.8719, 0.5564], ["O", 0.515, 0.896, 0.8924], ["O", 0.754, 0.4571, 0.2749], ["O", 0.211, 0.6255, 0.6098], ["O", 0.7702, 0.9362, 0.5972], ["O", 0.334, 0.1227, 0.5715], ["O", 0.8819, 0.3062, 0.8144], ["Al", 0.5145, 0.8321, 0.8323], ["Al", 0.9953, 0.0966, 0.3338], ["O", 0.5826, 0.6665, 0.6406], ["O", 0.3497, 0.786, 0.8006], ["Al", 0.66, 0.4589, 0.7207], ["O", 0.0134, 0.0694, 0.4013], ["O", 0.5602, 0.4202, 0.8394], ["O", 0.0317, 0.9327, 0.6886], ["O", 0.0625, 0.7905, 0.5253], ["O", 0.3167, 0.279, 0.3949], ["O", 0.2124, 0.7277, 0.7013], ["O", 0.5604, 0.5391, 0.7436], ["Al", 0.6829, 0.5953, 0.6173], ["O", 0.4832, 0.3955, 0.3037], ["O", 0.6133, 0.0321, 0.3602], ["Al", 0.05, 0.4475, 0.582], ["O", 0.4421, 0.0496, 0.4801], ["Nb", 0.7163, 0.1723, 0.7868], ["O", 0.1954, 0.0465, 0.4693], ["O", 0.8655, 0.9261, 0.3125], ["O", 0.5002, 0.8531, 0.6267], ["O", 0.2821, 0.3346, 0.5759], ["O", 0.3361, 0.8745, 0.3236], ["O", 0.9358, 0.7524, 0.2525], ["Nb", 0.3094, 0.4402, 0.5193], ["O", 0.3837, 0.4218, 0.664], ["O", 0.771, 0.8691, 0.7015], ["Nb", 0.8153, 0.2373, 0.3887], ["O", 0.2254, 0.7574, 0.8993], ["Al", 0.8027, 0.6132, 0.4185], ["O", 0.5321, 0.7781, 0.7244], ["O", 0.9151, 0.2026, 0.3392], ["Al", 0.5009, 0.522, 0.8105], ["O", 0.9397, 0.8027, 0.4304], ["O", 0.5196, 0.2944, 0.6917], ["O", 0.8588, 0.9485, 0.202], ["O", 0.4225, 0.6149, 0.5482], ["O", 0.3056, 0.5712, 0.7094], ["O", 0.8563, 0.5552, 0.4704], ["O", 0.7884, 0.1856, 0.7223], ["Al", 0.9344, 0.4694, 0.7808], ["O", 0.7205, 0.8529, 0.3996], ["Al", 0.6311, 0.9467, 0.4128], ["Al", 0.9243, 0.1095, 0.5928], ["O", 0.8456, 0.926, 0.4972], ["O", 0.1529, 0.8534, 0.6215], ["Al", 0.4202, 0.6471, 0.4028], ["O", 0.5376, 0.1738, 0.782], ["Al", 0.1947, 0.7621, 0.836], ["Al", 0.3581, 0.745, 0.7336], ["Al", 0.1522, 0.5539, 0.6806], ["Al", 0.226, 0.0698, 0.8311], ["O", 0.2286, 0.1455, 0.6541], ["Al", 0.1713, 0.1714, 0.4346], ["Al", 0.8976, 0.6235, 0.5297], ["O", 0.1603, 0.1603, 0.3083], ["O", 0.3172, 0.9858, 0.7144], ["O", 0.0347, 0.3983, 0.6455], ["Al", 0.8781, 0.9245, 0.4346], ["Al", 0.613, 0.3259, 0.3084], ["O", 0.4652, 0.8129, 0.4358], ["Al", 0.8353, 0.843, 0.2522], ["O", 0.5829, 0.4237, 0.5949], ["Al", 0.4107, 0.153, 0.7345], ["O", 0.8339, 0.7841, 0.7794], ["Al", 0.7145, 0.7625, 0.3414], ["O", 0.1383, 0.271, 0.4772], ["O", 0.0196, 0.626, 0.8181], ["O", 0.7661, 0.6027, 0.6761], ["O", 0.3645, 0.1262, 0.8707], ["O", 0.7679, 0.4294, 0.7604], ["Al", 0.1554, 0.8519, 0.6931], ["Al", 0.459, 0.4059, 0.4326], ["O", 0.6254, 0.5115, 0.418], ["Al", 0.2066, 0.2811, 0.7873], ["Al", 0.0766, 0.1076, 0.6899], ["Al", 0.4897, 0.0442, 0.3229], ["Al", 0.1715, 0.0173, 0.6033], ["O", 0.7182, 0.3224, 0.3638], ["Al", 0.5014, 0.5615, 0.2881], ["O", 0.3933, 0.5214, 0.4481], ["O", 0.9618, 0.1468, 0.6566], ["O", 0.6685, 0.9727, 0.798], ["O", 0.4057, 0.3154, 0.4913], ["O", 0.033, 0.4514, 0.7332], ["O", 0.6486, 0.1995, 0.8678], ["O", 0.2865, 0.1752, 0.7726], ["O", 0.5719, 0.7115, 0.8189], ["Al", 0.0961, 0.8618, 0.4641], ["Al", 0.3882, 0.7314, 0.5843], ["O", 0.5894, 0.162, 0.2714], ["O", 0.9412, 0.2529, 0.5549], ["O", 0.0227, 0.0168, 0.5775], ["O", 0.3647, 0.5346, 0.25], ["O", 0.3198, 0.4441, 0.8084], ["O", 0.2567, 0.6067, 0.3756], ["H", 0.6699, 0.1701, 0.2538], ["H", 0.9679, 0.7363, 0.2202], ["H", 0.3638, 0.6038, 0.2281], ["H", 0.9412, 0.0379, 0.1967], ["H", 0.3238, 0.8129, 0.9083], ["H", 0.5885, 0.909, 0.9157], ["H", 0.5982, 0.1127, 0.8871], ["H", 0.09, 0.1714, 0.8714]]}, "definitions": "The barrier for holes is the channel's valence edge less the insulator's, and that for electrons is the insulator's conduction edge less the channel's. By our own rule, the glass's valence edge passes over one filled level for every 20 anions, which in oxides usually puts it 0.2 to 0.7 eV under the highest, and with nitrogen can put it further. Its conduction edge passes over up to as many empty levels that are spread over fewer than ten atoms.", "run_times": ["r²SCAN and HSE06 on the channel in our DFT code, 2 runs (3 to 12 atoms): 8 to 30 s each on 16 vCPUs (AMD EPYC, Intel Xeon).", "melt, quench and vibrations of the glass with PET-MAD, 6 runs (120 atoms): 2,654 to 5,078 s each on 4 vCPUs (AMD EPYC).", "r²SCAN relaxation of the glass in our DFT code, 6 runs (120 atoms): 116 to 517 s each on 16 vCPUs (AMD EPYC, Intel Xeon).", "levels of the glass in our DFT code, once with HSE06 and twice with dielectric-dependent PBE0, 6 runs (120 atoms): 138 to 268 s each on 16 vCPUs (AMD EPYC).", "melt and quench of the film with PET-MAD, 16 runs (142 atoms): 1,192 to 1,710 s each on 4 vCPUs (Intel Xeon).", "relaxation of the sheet on the film with PET-MAD and D3, 16 runs (178 atoms): 500 to 867 s each on 4 vCPUs (AMD EPYC).", "r²SCAN+rVV10 relaxation of the stack in our DFT code, 16 runs (178 atoms): 46 to 135 s each on 16 vCPUs (AMD EPYC, Intel Xeon)."]}